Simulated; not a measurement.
{"formula": "Rb2TaOCl5", "space_group": "I4mm", "property": "orbital make-up of the electronic states", "method": {"name": "r²SCAN+rVV10, with Löwdin's projections of the states", "program": "our DFT code", "known_error": "In our tests on 61 crystals, our DFT code and VASP agreed within 0.05 eV on a centre and 1 point on a share nine times in ten, but another choice of orbitals often changes a share by 10 to 60% of itself, and typically moves a centre by 0.1 eV, or by 0.3 for an early metal's d and 0.7 for a metal's p."}, "notes": ["Our DFT code projects the states on free atoms' orbitals, made orthogonal by Löwdin's method, and our own script averages over energy, so counts and shares are approximate.", "A shell's centre is the mean energy of the middle 80% of its filled states, over all its element's atoms, and its marks are the means around their 10% and 90% points. Its count includes its share of the bonds, so a formally empty shell has one too.", "What a shell has below the lowest energy that is counted, as in the 2s bands of N, O and F, is left out, so its count can be short.", "Energies are from the valence-band top, and states are counted down to −12 eV, or −17 for Rb 4p. A shell may have gaps between its marks, so its centre is a mean and needn't be a level. Weight in a distant band can pull a mark far out, and the centre too.", "The shares of the highest filled and the lowest empty state are means over any states that are degenerate with them. Those within 0.3 eV can differ, since a flatter band nearby can outweigh that state.", "The rest of the states lies in shells that aren't named, such as most elements' outer s, or in no orbital, as between the atoms. Most metals' empty p shells aren't projected on, so their neighbours' counts and shares take in part of that weight.", "These states are calculated without spin–orbit coupling, which would split Rb 4p and Ta 5d.", "The remaining notes are on the crystal's structure and ground state.", "The gap of a halide in r²SCAN+rVV10 is typically 25 to 35% too narrow, by our tests."], "values": {"filled_shells": {"Rb 4p": {"electrons_per_atom": 6.0, "centre_eV": -8.74, "lower_mark_eV": -8.8, "upper_mark_eV": -8.7}, "Ta 5d": {"electrons_per_atom": 2.7, "centre_eV": -3.05, "lower_mark_eV": -3.5, "upper_mark_eV": -2.4}, "O 2p": {"electrons_per_atom": 4.7, "centre_eV": -2.1, "lower_mark_eV": -3.1, "upper_mark_eV": -0.8}, "Cl 3p": {"electrons_per_atom": 5.5, "centre_eV": -1.68, "lower_mark_eV": -3.3, "upper_mark_eV": -0.3}}, "shares_within_0.3_eV_of_the_valence_band_top_percent": {"Cl 3p": 94, "O 2p": 5, "the rest": 1}, "shares_within_0.3_eV_of_the_conduction_band_bottom_percent": {"Ta 5d": 75, "Cl 3p": 20, "the rest": 6}, "shares_of_the_highest_filled_state_percent": {"Cl 3p": 97, "O 2p": 2, "the rest": 1}, "shares_of_the_lowest_empty_state_percent": {"Ta 5d": 77, "Cl 3p": 15, "the rest": 8}}, "structure": {"cell": {"a": 6.842, "c": 10.134}, "sites": [["Rb", "4b", 0, 0.5, 0], ["Ta", "2a", 0, 0, 0.2287], ["O", "2a", 0, 0, 0.0568], ["Cl", "2a", 0, 0, 0.4873], ["Cl", "8c", 0.247, 0.247, 0.252]], "relaxed_in": "r²SCAN+rVV10", "starting_structure": "a calculated one from the Alexandria database"}, "ground_state": {"method": "r²SCAN+rVV10", "program": "our DFT code", "energy_above_hull_meV_per_atom": 23, "magnetic_order": "none"}, "notes_on_the_results": {"notes": ["The highest energy at which Rb 4p holds most of the states is −8.65 eV, and the next band begins 4.40 eV above that."]}, "run_times": {"this_property": ["Our DFT code, r²SCAN+rVV10 single point with density of states (9 atoms, 5×5×5 k-mesh, 11×11×11 k-mesh for the density of states): 41 s on 16 vCPUs (Intel Xeon)."]}}